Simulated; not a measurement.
{"formula": "CsMn(SCN)3", "space_group": "P2_1/c", "property": "magnetic ground state among collinear orders", "method": {"name": "r²SCAN", "program": "dft", "known_error": "On insulators without a U in our tests, it told rightly whether a magnet has a net moment or is an antiferromagnet in 124 of 135, missed measured ordered moments by 0.4 μB on average, and gave an order to 9 of 22 that really have none. Its competing phases and elements may have used any of our builds. Put on one zero, their energies agreed within 0.13 meV per atom in nine of ten, but about one magnetic run in fifty ended in another state."}, "notes": ["The moments are spins alone, and a site's is that within a sphere whose radius is about 0.4 of its atom's shortest bond.", "A label such as Mn1 counts that element's sites, in the structure's order."], "caution": "Some of these results are doubtful; see the notes after them.", "structure": {"cell": {"a": 5.681, "b": 13.665, "c": 13.547, "beta": 109.08}, "sites": [["Cs", "4e", 0.071, 0.2206, 0.2148], ["Mn", "2a", 0, 0, 0], ["Mn", "2d", 0.5, 0, 0.5], ["C", "4e", 0.0369, 0.5961, 0.0758], ["C", "4e", 0.3236, 0.5494, 0.738], ["C", "4e", 0.4812, 0.6224, 0.4944], ["N", "4e", 0.1535, 0.0611, 0.426], ["N", "4e", 0.2093, 0.5028, 0.6654], ["N", "4e", 0.2783, 0.5911, 0.4738], ["S", "4e", 0.239, 0.1671, 0.9776], ["S", "4e", 0.2956, 0.6482, 0.0783], ["S", "4e", 0.4797, 0.6157, 0.8383]], "relaxed_in": "r²SCAN", "starting_structure": "a measured one from the Crystallography Open Database"}, "values": {"magnetic_order": "antiferromagnetic", "kind_of_order_is_decided_in_this_method": true, "net_moment_μB_per_formula_unit": 0.0, "site_moments_μB": {"Mn1": [4.09, -4.09], "Mn2": [4.0, -4.0]}, "list_of_orders": [{"order": "the ground state's order (spins opposed in all of the Mn1–Mn1 pairs at 5.68 Å, all of the Mn1–Mn2 pairs at 6.43 Å and half at 7.40 Å)", "energy_meV_per_magnetic_atom": -22}, {"order": "spins opposed in all of the Mn1–Mn1 pairs at 5.68 Å, half of the Mn1–Mn2 pairs at 6.43 Å and half at 7.40 Å", "energy_meV_per_magnetic_atom": -19.3}, {"order": "spins opposed in all of the Mn1–Mn1 pairs at 5.68 Å, none of the Mn1–Mn2 pairs at 6.43 Å and half at 7.40 Å", "energy_meV_per_magnetic_atom": -16.3}, {"order": "parallel spins", "energy_meV_per_magnetic_atom": 0}]}, "measured": ["The measured magnetic order is antiferromagnetic, in a noncoplanar pattern (quoted by Cliffe, Inorganic Chemistry, 2024).", "A real order can be non-collinear, or repeat over a longer distance than any of the few arrangements that are calculated."], "ground_state": {"method": "r²SCAN", "program": "dft", "energy_above_hull_meV_per_atom": 175}, "notes_on_the_results": {"notes": ["By their coarse meshes of k-points, the list's energies can be several meV off.", "Spins are opposed in all of the Mn1–Mn1 pairs at 5.68 Å and in all of the Mn2–Mn2 pairs at 5.68 Å. The spins form (101) layers 2.2 Å apart, two up and two down.", "This is the lowest state found from 14 collinear starts. The list's distances and energies, per Mn, are from rougher runs with fewer k-points, on the structure relaxed from parallel spins. With the two compared states relaxed and with the full k-points, this state lies 23 meV per Mn below parallel spins. The list leaves out further states, from −6.1 up.", "Without a U, the gap in r²SCAN of a compound with moments on an open d shell can be several times too narrow."]}}